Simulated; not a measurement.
{"material": "amorphous Ge₄₁Se₅₉", "family": "selector and phase-change alloys", "design": {"base": "Ge", "second": "Se", "second_percent": 59, "third": null, "third_percent": 0, "fourth": null, "fourth_percent": 0}, "nominal_atomic_percent": {"Ge": 41.0, "Se": 59.0}, "method": "One cell of this glass, which learned potentials quenched from the melt and DFT then relaxed. One cell's values scatter about the glass's. The melts were cooled under a load, which was chosen to bring six trial glasses near their measured densities. So fast a quench leaves more disorder than a real glass has, and the composition may really crystallise or unmix. VASP then calculated the cells in r²SCAN+rVV10 at one k-point, without spin. A cell counts as relaxed if no force is over 0.15 eV/Å. A learned potential proposes how the ions follow a strain or a field, and directions in which it slides are pinned. That can leave one cell's modulus a fifth too high. The moduli are Voigt's averages, an upper bound. Neighbours are counted within 0.4 Å of the sum of their covalent radii but not across four-membered rings, and their means are over the atoms. The mean bond length averages each kind of bond's median. The formation energy is from the elements' crystals and molecules, whose runs had their own cutoff and k-meshes, with no correction. The electrons' responses are plain r²SCAN's. The spectrum is of independent electrons on a finer mesh, with the empty bands raised by HSE06's shift. Tauc's line is fitted where α is 100,000 to 400,000 per cm. The index is at 1550 nm, from that spectrum alone. The index leaves out the defects' absorption, below the Tauc gap or under 0.25 eV in r²SCAN. A nearly gapless cell's index can be a fifth from the others'.", "check_against_measurements": {"summary": "Against measurements on chalcogenide films and glasses, this method's mean error, and its root-mean-square error in a change, were: density 3% low and 4% (32 cases, and 1 with no value); Young's modulus 14% low and 20% (32 cases); index 7% high and 11% (18 cases); dielectric constant κ 4% high and 24% (8 cases, and 2 with no value); Tauc gap 22% low and 29% (27 cases). Over amorphous materials of all sorts, they were 1% high and 2% for 50 bond lengths, and 1% high and 13% for 53 coordination numbers. Between like materials the Tauc gap did no better than predicting no change. There were too few cases to judge dielectric constant κ. No formation energy or thermal conductivity was compared.", "properties": {"density": {"bar": "met", "least_change_taken_as_resolved": "10%"}, "Young's modulus": {"bar": "missed, with an error in a change of 20%, against a bar of 13% and 44% for predicting no change", "least_change_taken_as_resolved": "22%"}, "refractive index": {"bar": "missed, with an error in a change of 11%, against a bar of 3.5% and 22% for predicting no change", "least_change_taken_as_resolved": "13%"}, "mean bond length": {"bar": "missed, with an error in a change of 2.7% among films, against a bar of 2% and 22% for predicting no change", "least_change_taken_as_resolved": "4%"}, "mean coordination number": {"bar": "missed, with an error in a change of 13% (15% among films), against a bar of 10% and 69% for predicting no change", "least_change_taken_as_resolved": "17%"}}, "failed": {"Tauc gap, between like materials": "an error in a change of 29%, against a bar of 9% and 24% for predicting no change"}}, "atoms_in_the_cell": {"Ge": 41, "Se": 59}, "density_g_per_cm3": 4.457, "youngs_modulus_gpa": 20.124, "mean_coordination": 2.76, "mean_bond_length_angstrom": 2.421, "formation_energy_ev_per_atom": -0.17, "static_dielectric_constant": 12.624, "refractive_index": 2.865, "tauc_gap_ev": 1.191, "bulk_modulus_gpa": 14.885, "shear_modulus_gpa": 7.894, "electronic_dielectric_constant": 7.743, "hse06_gap_between_levels_at_gamma_ev": 1.436, "failures": [], "structure_from_the_learned_potential": {"cubic_cell_side_angstrom": 14.046, "positions_angstrom": {"Ge": [[9.988, 5.751, 3.379], [2.487, 1.726, 3.973], [9.291, 8.839, 12.82], [6.588, 1.517, 3.766], [5.983, 5.062, 9.731], [11.725, 0.703, 12.413], [11.377, 11.5, 0.283], [2.115, 6.216, 1.548], [0.117, 11.119, 7.822], [12.501, 9.582, 10.601], [2.819, 0.485, 6.057], [7.597, 1.852, 7.25], [11.602, 12.465, 3.221], [2.864, 5.873, 11.811], [13.014, 6.354, 13.173], [2.593, 11.014, 5.982], [3.547, 12.118, 12.789], [4.091, 0.929, 1.122], [3.139, 8.797, 0.095], [0.849, 9.853, 3.364], [9.595, 9.516, 4.677], [7.783, 7.833, 1.979], [2.229, 5.614, 4.081], [7.171, 8.967, 6.416], [8.408, 10.848, 9.726], [5.034, 8.596, 8.931], [5.945, 7.362, 12.559], [8.73, 0.256, 10.249], [4.593, 2.98, 3.521], [9.781, 0.286, 4.995], [10.505, 3.671, 0.138], [9.714, 4.178, 6.923], [9.383, 5.698, 10.898], [1.048, 7.291, 8.719], [0.899, 13.64, 10.978], [8.718, 1.037, 1.023], [1.269, 0.528, 7.981], [13.024, 4.779, 9.335], [1.853, 3.931, 7.002], [7.096, 11.588, 11.711], [1.581, 7.507, 5.713]], "Se": [[13.285, 11.912, 1.6], [11.162, 4.705, 5.126], [3.924, 2.228, 7.146], [4.358, 7.131, 1.235], [12.558, 9.463, 8.097], [5.512, 7.4, 6.777], [0.956, 3.541, 4.382], [5.971, 13.865, 2.167], [9.748, 12.583, 8.897], [4.004, 10.934, 0.743], [10.492, 1.784, 10.693], [7.529, 10.246, 13.6], [13.66, 5.896, 7.252], [2.201, 5.18, 9.651], [4.068, 0.381, 12.882], [4.541, 5.117, 4.458], [12.107, 0.541, 4.051], [8.905, 2.113, 3.424], [9.879, 9.017, 10.407], [11.234, 11.132, 5.179], [6.701, 0.99, 9.244], [7.333, 4.133, 6.648], [10.047, 1.745, 7.181], [7.807, 13.736, 12.352], [6.757, 0.252, 5.755], [4.863, 11.374, 10.951], [10.548, 5.562, 8.658], [13.191, 7.15, 10.76], [5.032, 4.96, 12.203], [4.552, 3.242, 1.157], [3.164, 9.245, 4.507], [13.97, 1.411, 12.106], [9.396, 8.215, 6.65], [0.988, 8.374, 1.085], [2.377, 10.581, 8.318], [11.439, 12.406, 12.148], [11.426, 9.173, 13.803], [7.887, 3.87, 10.669], [9.662, 12.084, 1.845], [1.343, 4.992, 13.508], [11.604, 4.436, 12.21], [10.31, 8.152, 2.83], [11.588, 5.046, 1.742], [13.995, 2.439, 7.688], [7.685, 5.646, 3.179], [6.6, 10.612, 8.119], [8.482, 6.774, 13.674], [13.473, 13.148, 9.019], [1.26, 11.66, 12.236], [0.385, 11.806, 5.54], [1.946, 0.485, 2.035], [8.23, 3.35, 0.104], [11.405, 1.437, 0.642], [7.32, 10.177, 4.365], [6.896, 7.449, 10.188], [4.198, 12.646, 5.574], [2.732, 0.542, 9.868], [3.057, 8.294, 11.783], [13.639, 8.039, 4.409]]}}, "structure_relaxed_by_dft": {"cubic_cell_side_angstrom": 14.17, "positions_angstrom": {"Ge": [[10.105, 5.696, 3.392], [2.642, 1.815, 3.986], [9.53, 8.982, 12.947], [6.657, 1.54, 3.728], [6.104, 5.346, 9.925], [11.805, 0.624, 12.513], [11.381, 11.616, 0.432], [2.194, 6.518, 1.679], [14.141, 11.063, 8.033], [12.716, 9.654, 10.826], [2.683, 0.708, 6.218], [7.623, 1.915, 7.283], [11.58, 12.385, 3.45], [3.094, 6.023, 12.174], [13.217, 6.449, 13.357], [2.515, 11.241, 6.072], [3.676, 12.261, 12.782], [4.172, 0.935, 1.023], [3.311, 9.025, 0.147], [0.769, 9.933, 3.499], [9.43, 9.38, 4.799], [7.919, 7.778, 1.9], [2.429, 5.808, 4.128], [6.773, 8.971, 6.429], [8.419, 10.678, 9.287], [4.86, 8.628, 9.02], [6.249, 7.669, 12.702], [8.748, 0.267, 10.308], [4.726, 3.064, 3.422], [9.748, 0.226, 5.059], [10.687, 3.701, 0.121], [9.847, 4.176, 6.953], [9.735, 5.858, 10.836], [1.185, 7.443, 9.477], [0.785, 13.536, 10.894], [8.849, 1.016, 0.922], [0.648, 0.407, 7.724], [13.567, 4.529, 9.302], [2.159, 4.181, 6.86], [7.314, 11.548, 11.474], [1.653, 7.642, 5.816]], "Se": [[13.281, 11.942, 1.804], [11.311, 4.791, 5.193], [4.02, 2.523, 7.027], [4.472, 7.382, 1.388], [12.576, 9.372, 8.312], [5.268, 7.258, 6.909], [1.166, 3.746, 4.291], [6.013, 13.988, 2.149], [9.579, 12.803, 8.835], [4.215, 11.155, 0.658], [10.546, 1.779, 10.857], [7.73, 10.392, 13.581], [14.142, 6.291, 7.656], [2.327, 5.231, 10.109], [4.118, 0.419, 12.895], [4.778, 5.279, 4.192], [12.124, 0.327, 4.307], [9.002, 2.037, 3.384], [10.204, 9.189, 10.695], [11.092, 10.992, 5.351], [6.761, 1.224, 9.348], [7.477, 4.2, 6.625], [10.073, 1.724, 7.187], [7.763, 13.747, 12.32], [6.696, 0.333, 5.788], [4.952, 11.418, 10.976], [10.95, 5.375, 8.668], [13.232, 7.078, 10.943], [5.314, 5.212, 12.463], [4.735, 3.224, 1.041], [3.146, 9.539, 4.514], [14.064, 1.216, 12.142], [9.026, 8.174, 6.788], [1.123, 8.668, 1.123], [2.287, 10.489, 8.33], [11.385, 12.455, 12.4], [11.552, 9.282, 14.168], [8.096, 4.121, 10.588], [9.655, 12.144, 2.014], [1.529, 5.181, 13.821], [11.841, 4.502, 12.387], [10.367, 8.116, 2.951], [11.74, 5.063, 1.77], [0.132, 2.843, 7.51], [7.817, 5.574, 3.103], [5.931, 10.652, 7.872], [8.663, 6.843, 13.654], [13.161, 12.615, 9.6], [1.399, 11.73, 12.355], [0.209, 11.852, 5.759], [2.043, 0.602, 2.0], [8.41, 3.356, 0.037], [11.504, 1.412, 0.627], [7.189, 10.011, 4.28], [7.02, 7.743, 10.26], [4.049, 12.954, 5.678], [2.418, 0.299, 9.539], [3.123, 8.441, 11.998], [13.842, 7.932, 4.349]]}}, "run_times": ["melt and quench on a learned NEP in LAMMPS, and an anneal on PET-MAD-S 1.6, 6 runs (100 atoms): 1,104 to 1,152 s each on 4 vCPUs (AMD EPYC).", "r²SCAN+rVV10 relaxation in VASP, 6 runs (100 atoms): 402 to 2,076 s each on 16 vCPUs (AMD EPYC, Intel Xeon).", "r²SCAN response to a field in VASP, 4 runs (100 atoms): 1,313 to 1,705 s each on 16 vCPUs (AMD EPYC).", "r²SCAN+rVV10 force constants in VASP, 4 runs (100 atoms): 468 to 787 s each on 16 vCPUs (AMD EPYC).", "r²SCAN+rVV10 elastic constants in VASP, 6 runs (100 atoms): 638 to 1,880 s each on 16 vCPUs (AMD EPYC, Intel Xeon).", "HSE06 levels in VASP, 4 runs (100 atoms): 142 to 211 s each on 16 vCPUs (AMD EPYC).", "r²SCAN optical spectrum in VASP, 4 runs (100 atoms): 346 to 645 s each on 16 vCPUs (AMD EPYC, Intel Xeon)."]}